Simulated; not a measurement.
{"formula": "YNi2IrB", "space_group": "P4/mmm", "property": "electric field gradients and quadrupole couplings", "method": {"name": "r²SCAN", "program": "our DFT code", "known_error": "These runs use our DFT code's usual PAW data, as the ground state did."}, "notes": ["The gradients are for atoms at rest. Vzz is the tensor's principal value of largest size. A coupling is the size of eQVzz/h, for the isotope's tabulated quadrupole moment Q (Stone, IAEA, INDC(NDS)-0833, 2021).", "Spin–orbit coupling is left out, which can move the gradients at and beside Ir. In our tests it moved some heavy elements' by next to nothing, and Bi's in Bi₂Se₃ by over half.", "The gradients are those of the magnetic state, whose order, uneven filling of the orbitals or slight distortion can give a site a gradient or an asymmetry that the structure's symmetry forbids. Where it makes a site's atoms differ, the largest is given. An NQR line leaves out the hyperfine field of that order, which would split it."], "caution": "Some of these results are doubtful; see the notes after them.", "values": {"sites": {"Y": {"Vzz_1e21_V_per_m2": 7.09, "asymmetry": 0.0}, "Ni": {"Vzz_1e21_V_per_m2": -2.0, "asymmetry": 0.56, "isotope": "61Ni", "quadrupole_coupling_size_MHz": 7.83, "highest_NQR_line_MHz": 4.12}, "Ir": {"Vzz_1e21_V_per_m2": -26.2, "asymmetry": 0.0, "Vzz_axis": "along c (towards a neighbouring B)", "isotope": "191Ir", "quadrupole_coupling_size_MHz": 516, "highest_NQR_line_MHz": 258}, "B": {"Vzz_1e21_V_per_m2": -0.61, "asymmetry": 0.0, "isotope": "11B", "quadrupole_coupling_size_MHz": 0.599, "highest_NQR_line_MHz": 0.3}}}, "structure": {"cell": {"a": 4.06, "c": 4.114}, "sites": [["Y", "1a", 0, 0, 0], ["Ni", "2e", 0, 0.5, 0.5], ["Ir", "1c", 0.5, 0.5, 0], ["B", "1d", 0.5, 0.5, 0.5]], "relaxed_in": "r²SCAN", "starting_structure": "a calculated one from the Alexandria database"}, "ground_state": {"method": "r²SCAN", "program": "our DFT code", "energy_above_hull_meV_per_atom": 95, "magnetic_order": "antiferromagnetic"}, "notes_on_the_results": {"notes": ["By Löwdin's projections in our DFT code, Ir's d orbitals hold 8.01 electrons, and dxy + dx²−y² − (dxz + dyz)/2 − dz² is +0.45, with z along the axis of Vzz. These counts move charge from anions to cations, so they compare only between sites with like neighbours, and to about 0.03 electron. A positive imbalance makes Vzz more positive, but uneven p orbitals, which aren't counted, often outweigh it.", "The gradient at Ir is less sure than the known error says.", "The gradient at Ni is less sure than the known error says. In our repeats of gradients over 0.3 × 10²¹ V/m² that passed our other checks, our DFT code's and VASP's sizes differed by over a quarter at 17 of 48 sites of Ni, against 4% of the sites of most other elements.", "At Y, Ni and B, a coarser mesh of k-points may change the gradient by up to a quarter, or by 0.04 × 10²¹ V/m² where it is small.", "The remaining notes are on the crystal's structure and ground state.", "Only some starts reach its moments, and DFT often gives such a metal moments that the real one lacks, so this one's may not be real."]}, "run_times": {"this_property": ["Our DFT code, r²SCAN single point with electric field gradients (5 atoms, 5,488 k-points, spin-polarised): 2.5 min on 4 vCPUs (Intel Xeon).", "Our DFT code, r²SCAN single point with electric field gradients on a coarser k-mesh as a check (5 atoms, 2,662 k-points, spin-polarised): 1.9 min on 4 vCPUs (Intel Xeon).", "Our DFT code, r²SCAN single point (5 atoms, 1,296 k-points, spin-polarised): 96 s on 4 vCPUs (Intel Xeon).", "Together these used 24 vCPU-minutes."]}}